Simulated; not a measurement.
{"formula": "VMnFe2", "space_group": "F-43m", "property": "magnetic ground state among collinear orders", "method": {"name": "r²SCAN", "program": "dft", "known_error": "On metals of V to Ni other than oxides and halides in our tests, it told rightly whether a magnet has a net moment or is an antiferromagnet in 82 of 96, made strong magnets' net moments 14% too large on average, and gave moments to 13 of 22 that have no magnetic order. Its competing phases and elements may have used any of our builds. Put on one zero, their energies agreed within 0.13 meV per atom in nine of ten, but about one magnetic run in fifty ended in another state."}, "notes": ["The moments are spins alone, and a site's is that within a sphere whose radius is about 0.4 of its atom's shortest bond.", "A label such as Fe1 counts that element's sites, in the structure's order.", "Moments that are too large can reverse the polarisation's sign, as they do in iron.", "r²SCAN puts the magnetic metals Cr, Fe and Co too low in energy beside many of their compounds, so one that has been made can seem unstable, most of all where that element is among its competing phases.", "In our tests r²SCAN made most magnetic metals' net moments too large, a few by over half. A weak moment can be several times too large, and even a large one may not be real."], "caution": "Some of these results are doubtful; see the notes after them.", "values": {"magnetic_order": "ferrimagnetic", "kind_of_order_is_decided_in_this_method": true, "net_moment_μB_per_formula_unit": 5.36, "magnetisation_T": 1.27, "site_moments_μB": {"V": -1.83, "Mn": 2.79, "Fe1": 2.59, "Fe2": 2.53}, "spin_polarisation_at_fermi_level_percent": -59, "list_of_orders": [{"order": "the ground state's order (spins opposed in all of the Mn–V pairs at 2.52 Å, all of the Fe2–V pairs at 2.52 Å and none of the Fe1–Mn pairs at 2.52 Å)", "energy_meV_per_magnetic_atom": 0}, {"order": "spins opposed in 3/4 of the Mn–V pairs at 2.52 Å, 3/4 of the Fe2–V pairs at 2.52 Å and 3/4 of the Fe1–Mn pairs at 2.52 Å (1.0 μB on V)", "energy_meV_per_magnetic_atom": 194}, {"order": "spins opposed in 3/4 of the Mn–V pairs at 2.52 Å, 1/4 of the Fe2–V pairs at 2.52 Å and 1/4 of the Fe1–Mn pairs at 2.52 Å (0.2 μB on V and 2.0 μB on Mn)", "energy_meV_per_magnetic_atom": 195}, {"order": "Fe opposed to Mn (spins opposed in none of the Mn–V pairs at 2.52 Å, all of the Fe2–V pairs at 2.52 Å and all of the Fe1–Mn pairs at 2.52 Å) (0.6 μB on V and 3.5 μB on Mn)", "energy_meV_per_magnetic_atom": 269}]}, "structure": {"cell": {"a": 5.817}, "sites": [["V", "4a", 0, 0, 0], ["Mn", "4c", 0.25, 0.25, 0.25], ["Fe", "4b", 0.5, 0.5, 0.5], ["Fe", "4d", 0.75, 0.75, 0.75]], "relaxed_in": "r²SCAN", "starting_structure": "a calculated one from the Open Quantum Materials Database"}, "ground_state": {"method": "r²SCAN", "program": "dft", "energy_above_hull_meV_per_atom": 63}, "notes_on_the_results": {"notes": ["By their coarse meshes of k-points, the list's energies can be several meV off.", "The polarisation is averaged over about 0.1 eV, and is negative since it favours the minority spin.", "Spins are opposed in all of the Fe2–V pairs at 2.52 Å and in all of the Mn–V pairs at 2.52 Å.", "This is the lowest state found from 21 collinear starts. The list's distances and energies, per V or Mn or Fe atom, are from rougher runs with fewer k-points, on the structure relaxed from parallel spins. Some spins of a parallel start turned over by themselves, so there is no relaxed parallel state to compare with. The list leaves out further states, from +238 up."]}}